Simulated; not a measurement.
{"material": "amorphous Ba₀.₆Ta₀.₄O₁.₆ on monolayer MoSe₂", "family": "amorphous insulators on monolayer channels", "design": {"channel": "MoSe2", "host": "Ba", "guest": "Ta", "share": 0.4, "nitrogen": 0}, "what": "one periodic stack of amorphous Ba₀.₆Ta₀.₄O₁.₆ and monolayer MoSe₂, with two interfaces", "formula": "Ba27Mo12Ta18H8O76Se24", "method": "A stack is periodic, with one perfect trigonal prismatic sheet of 12 formula units between the two faces of a film of the insulator. The film was melted and quenched alone by the learned potential PET-MAD, with every mass set to 25 u, and four hydrogens on each face, which extra anions balance (two H₂O in an oxide). Restraints kept it within 21 Å, the anions apart, and each hydrogen on an anion near its face. That potential, with D3's dispersion, laid the sheet on the film and set the stack's height. Then r²SCAN+rVV10 relaxed its atoms for up to about eight steps at Γ, and r²SCAN at one other k-point lined up the sheet and the film's middle by the potentials at their atoms. The insulator's edges are medians over 6 cells of the glass alone, which PET-MAD quenched and r²SCAN relaxed. They are from PBE0 with 1/ε∞ of exact exchange, in one snapshot of PET-MAD's zero-point and 300 K vibrations. The sheet is cut from the 2H crystal, as r²SCAN+rVV10 relaxes that. Its edges are the free sheet's in HSE06, each moved as spin–orbit coupling moves r²SCAN's. The code is our DFT code, but for the crystal, the spin–orbit shifts and the glass's ε∞, which are VASP's.", "check_against_measurements": {"summary": "This method failed its check, against 20 barriers for holes by photoemission on MoS₂ and WS₂ of one or more layers. A change of insulator was 1.31 eV off (root mean square), where 0.5 was allowed and predicting no change gives 1.28. The values were 1.0 eV off, and the worst, one each of TiO₂ and ZnO, 2.5 eV. Three changes of channel on silica were 0.95 eV off, against 0.57. Six conduction edges by internal photoemission were from 0.4 eV too low to 1.4 eV too high. These figures are from before hydrogen was tethered to the anions in the melt. The channel's gap, which the barrier for electrons subtracts, is unchecked, as are the density, the permittivity and the bonds.", "properties": {}}, "caveats": ["The barriers rest on the dipoles of the film's faces, which the potential and the assumed amount of hydrogen set, and the standard errors leave that out. The potential feels no long-range field, and nothing keeps a film unpolarised. So a stack's barriers are for the film's middle, between faces whose own can differ by 2 eV. An insulator that is grown on a sheet may meet it quite differently, and its screening of the sheet's gap isn't included.", "A stack has a gap if r²SCAN gives it over 0.3 eV at its one k-point. The others are averaged in, and the mean is unsound if they are the majority.", "By our own rule, a cell is partly crystallised if its cations' strongest Bragg peak is over half a perfect crystal's. Glassy ones have 0.15 to 0.4 of it, and some lie between.", "The hybrid's gaps of these glasses can miss those of real films by about 2 eV either way. Silica's is 9.9 eV against a measured 8.9 (Afanas'ev and Stesmans, 2000).", "The quick quench leaves defects in some films, such as molecules of water, or silicon with under four anions."], "this_stack": {"electron_barrier_ev": 2.866, "hole_barrier_ev": 1.242, "r2scan_gap_at_one_k_point_ev": 1.497}, "mean_of_all_stacks": {"electron_barrier_ev": 3.203, "hole_barrier_ev": 0.907, "percent_with_a_gap": 100.0}, "partly_crystallised": false, "strongest_bragg_peak_of_the_cations": 0.202, "closest_pair_across_without_hydrogen": {"atoms": "Se–O", "angstrom": 3.14}, "hydrogens_on_no_anion": 0, "oxygens_with_two_or_more_hydrogens": 0, "quench_ps": 15.0, "structure_from_learned_potential": {"lattice_angstrom": [[11.46, 0.0, 0.0], [-5.73, 9.924, 0.0], [0.0, 0.0, 27.654]], "sites_fractional": [["Mo", 0.1482, 0.6519, 0.0596], ["Se", 0.816, 0.3203, 0.9999], ["Se", 0.8153, 0.3184, 0.1194], ["Mo", 0.3147, 0.9847, 0.0585], ["Se", 0.9818, 0.6515, 0.9998], ["Se", 0.9823, 0.6518, 0.1198], ["Mo", 0.1475, 0.1513, 0.0596], ["Se", 0.8148, 0.8169, 0.0012], ["Se", 0.8154, 0.8188, 0.1189], ["Mo", 0.315, 0.4865, 0.0599], ["Se", 0.9825, 0.1529, 0.9994], ["Se", 0.982, 0.1525, 0.1196], ["Mo", 0.4815, 0.819, 0.0589], ["Se", 0.1495, 0.4862, 0.9998], ["Se", 0.1483, 0.4861, 0.1198], ["Mo", 0.4827, 0.3201, 0.0599], ["Se", 0.1478, 0.9854, 0.9994], ["Se", 0.1491, 0.9852, 0.1192], ["Mo", 0.6475, 0.6509, 0.0603], ["Se", 0.3151, 0.3188, 0.0006], ["Se", 0.3144, 0.3194, 0.1193], ["Mo", 0.8165, 0.9866, 0.0594], ["Se", 0.4824, 0.6514, 0.9998], ["Se", 0.4813, 0.654, 0.1196], ["Mo", 0.6504, 0.1532, 0.0586], ["Se", 0.3146, 0.8178, 0.9989], ["Se", 0.3156, 0.8197, 0.1186], ["Mo", 0.8157, 0.4859, 0.06], ["Se", 0.4824, 0.1535, 0.9994], ["Se", 0.4831, 0.1521, 0.1173], ["Mo", 0.983, 0.8181, 0.0597], ["Se", 0.6483, 0.4852, 0.0004], ["Se", 0.6488, 0.4858, 0.1204], ["Mo", 0.9824, 0.3195, 0.0597], ["Se", 0.6494, 0.9853, 0.9991], ["Se", 0.6491, 0.9864, 0.1181], ["Ba", 0.855, 0.6507, 0.5293], ["Ta", 0.5794, 0.9671, 0.7311], ["Ba", 0.0669, 0.3323, 0.6006], ["O", 0.8184, 0.8949, 0.4383], ["Ta", 0.9975, 0.8046, 0.7671], ["Ba", 0.0213, 0.5477, 0.4168], ["O", 0.6145, 0.6465, 0.4027], ["O", 0.6458, 0.3966, 0.3161], ["O", 0.887, 0.4039, 0.7747], ["O", 0.3202, 0.1433, 0.61], ["O", 0.6069, 0.8747, 0.2295], ["O", 0.0527, 0.9098, 0.7113], ["O", 0.6619, 0.0842, 0.4982], ["O", 0.8309, 0.9387, 0.8913], ["O", 0.3716, 0.8572, 0.5422], ["O", 0.9276, 0.3423, 0.4962], ["Ta", 0.5034, 0.5612, 0.5717], ["O", 0.3981, 0.8555, 0.7416], ["O", 0.9532, 0.0648, 0.6322], ["Ba", 0.9465, 0.1482, 0.4513], ["Ta", 0.2358, 0.6773, 0.5271], ["Ta", 0.1951, 0.2161, 0.3706], ["O", 0.6772, 0.9935, 0.7871], ["Ta", 0.4647, 0.6998, 0.2659], ["Ta", 0.7976, 0.7554, 0.399], ["O", 0.9264, 0.9127, 0.7917], ["O", 0.0936, 0.9014, 0.5842], ["O", 0.2955, 0.9169, 0.2826], ["Ba", 0.8892, 0.528, 0.8591], ["O", 0.3358, 0.7421, 0.2372], ["O", 0.0772, 0.6834, 0.7325], ["O", 0.9902, 0.2127, 0.8186], ["O", 0.1807, 0.5841, 0.5843], ["O", 0.243, 0.0915, 0.352], ["Ba", 0.3259, 0.2555, 0.5101], ["O", 0.4814, 0.3545, 0.7056], ["Ba", 0.3694, 0.5992, 0.3874], ["O", 0.1892, 0.2228, 0.4376], ["Ba", 0.3111, 0.7817, 0.8291], ["Ta", 0.7615, 0.2656, 0.5248], ["O", 0.1614, 0.2611, 0.2896], ["Ba", 0.119, 0.9948, 0.2694], ["Ba", 0.0846, 0.0568, 0.863], ["Ba", 0.3078, 0.063, 0.7095], ["O", 0.3475, 0.152, 0.2207], ["Ba", 0.4413, 0.4475, 0.8832], ["O", 0.2833, 0.0083, 0.5103], ["O", 0.7936, 0.2466, 0.5886], ["O", 0.4348, 0.8951, 0.4468], ["O", 0.0035, 0.1215, 0.3643], ["O", 0.6022, 0.1206, 0.6987], ["Ba", 0.4246, 0.3689, 0.2745], ["O", 0.91, 0.2791, 0.2981], ["O", 0.6216, 0.1285, 0.3088], ["Ba", 0.7929, 0.0033, 0.3084], ["O", 0.8025, 0.4039, 0.2481], ["O", 0.7214, 0.6125, 0.8893], ["O", 0.0639, 0.1357, 0.5377], ["Ba", 0.7911, 0.6386, 0.2575], ["O", 0.3383, 0.1751, 0.8925], ["O", 0.638, 0.553, 0.6076], ["Ta", 0.4613, 0.1364, 0.8637], ["O", 0.8488, 0.8001, 0.3351], ["O", 0.3345, 0.4152, 0.5809], ["O", 0.4725, 0.9926, 0.8881], ["O", 0.5285, 0.789, 0.3238], ["Ba", 0.9695, 0.1024, 0.7316], ["O", 0.8285, 0.6422, 0.7702], ["Ta", 0.1858, 0.7222, 0.2808], ["O", 0.5021, 0.1109, 0.5596], ["O", 0.1235, 0.4097, 0.3681], ["O", 0.3169, 0.5357, 0.2931], ["O", 0.6351, 0.2855, 0.8623], ["O", 0.5095, 0.7245, 0.5797], ["O", 0.4213, 0.1027, 0.7986], ["O", 0.552, 0.5552, 0.5085], ["Ta", 0.9532, 0.5021, 0.7188], ["O", 0.0495, 0.4391, 0.6841], ["Ba", 0.6018, 0.4048, 0.4103], ["O", 0.2222, 0.2302, 0.7372], ["O", 0.3416, 0.9156, 0.6352], ["O", 0.9436, 0.342, 0.8949], ["Ta", 0.2978, 0.9888, 0.5831], ["O", 0.1863, 0.344, 0.8973], ["Ba", 0.3952, 0.9855, 0.3657], ["O", 0.5543, 0.6128, 0.2427], ["Ba", 0.6882, 0.7533, 0.8225], ["O", 0.8251, 0.8654, 0.553], ["O", 0.1981, 0.7076, 0.3477], ["O", 0.2654, 0.4302, 0.8018], ["Ba", 0.5965, 0.3087, 0.6286], ["O", 0.8025, 0.3535, 0.3778], ["O", 0.8704, 0.9092, 0.2346], ["O", 0.1204, 0.5495, 0.8434], ["Ba", 0.5888, 0.8019, 0.4843], ["O", 0.4708, 0.6977, 0.8721], ["Ta", 0.1156, 0.3829, 0.8442], ["Ba", 0.2873, 0.6732, 0.6725], ["O", 0.7037, 0.3889, 0.5196], ["Ta", 0.4563, 0.0291, 0.4906], ["O", 0.483, 0.1644, 0.4479], ["O", 0.3012, 0.6037, 0.483], ["O", 0.094, 0.5242, 0.2656], ["O", 0.0412, 0.7383, 0.2608], ["O", 0.8562, 0.6472, 0.4289], ["Ta", 0.1046, 0.388, 0.302], ["Ba", 0.6361, 0.3313, 0.7656], ["O", 0.41, 0.5542, 0.7087], ["Ba", 0.6744, 0.6416, 0.6934], ["O", 0.6332, 0.8763, 0.6891], ["Ta", 0.7504, 0.3097, 0.3137], ["O", 0.3712, 0.3771, 0.3652], ["O", 0.1109, 0.8403, 0.8205], ["Ba", 0.6153, 0.9766, 0.6054], ["O", 0.0853, 0.6714, 0.5007], ["Ba", 0.7547, 0.1105, 0.87], ["Ba", 0.4849, 0.0198, 0.2256], ["Ta", 0.3725, 0.4048, 0.7466], ["O", 0.8012, 0.4759, 0.6849], ["Ta", 0.9879, 0.9902, 0.5793], ["O", 0.5135, 0.4634, 0.7936], ["H", 0.8844, 0.9393, 0.2016], ["H", 0.8834, 0.4108, 0.2346], ["H", 0.6854, 0.8691, 0.2197], ["H", 0.3381, 0.1817, 0.1892], ["H", 0.8052, 0.8986, 0.9228], ["H", 0.7481, 0.6655, 0.9184], ["H", 0.4892, 0.7482, 0.9016], ["H", 0.988, 0.3665, 0.9258]]}, "structure_after_r2scan": {"lattice_angstrom": [[11.46, 0.0, 0.0], [-5.73, 9.924, 0.0], [0.0, 0.0, 27.654]], "sites_fractional": [["Mo", 0.1346, 0.645, 0.0584], ["Se", 0.8022, 0.3131, 0.9977], ["Se", 0.8009, 0.311, 0.1182], ["Mo", 0.301, 0.9783, 0.0568], ["Se", 0.9679, 0.6439, 0.9979], ["Se", 0.9675, 0.6444, 0.1186], ["Mo", 0.1344, 0.1448, 0.058], ["Se", 0.7992, 0.8092, 0.9995], ["Se", 0.8011, 0.8108, 0.1182], ["Mo", 0.3009, 0.4788, 0.0589], ["Se", 0.9684, 0.1463, 0.9979], ["Se", 0.9685, 0.1455, 0.1184], ["Mo", 0.4683, 0.812, 0.0574], ["Se", 0.1367, 0.4798, 0.9986], ["Se", 0.1342, 0.479, 0.1191], ["Mo", 0.4677, 0.3121, 0.0586], ["Se", 0.1334, 0.9781, 0.9972], ["Se", 0.1342, 0.9769, 0.1176], ["Mo", 0.6324, 0.6432, 0.059], ["Se", 0.3016, 0.3123, 0.9986], ["Se", 0.3004, 0.3119, 0.1186], ["Mo", 0.8019, 0.979, 0.0582], ["Se", 0.4672, 0.6434, 0.9982], ["Se", 0.4671, 0.6468, 0.1188], ["Mo", 0.6358, 0.1456, 0.0569], ["Se", 0.3008, 0.8108, 0.9971], ["Se", 0.3018, 0.8128, 0.1174], ["Mo", 0.8006, 0.478, 0.0584], ["Se", 0.4687, 0.1469, 0.9973], ["Se", 0.4691, 0.1451, 0.1163], ["Mo", 0.968, 0.8106, 0.0579], ["Se", 0.6333, 0.4774, 0.9985], ["Se", 0.6344, 0.4779, 0.1192], ["Mo", 0.9687, 0.3128, 0.0583], ["Se", 0.636, 0.9783, 0.997], ["Se", 0.6351, 0.9795, 0.1172], ["Ba", 0.8389, 0.6464, 0.5259], ["Ta", 0.6028, 0.9777, 0.7313], ["Ba", 0.0753, 0.3355, 0.6026], ["O", 0.8124, 0.8633, 0.4498], ["Ta", 0.0215, 0.8186, 0.7684], ["Ba", 0.9925, 0.5155, 0.4175], ["O", 0.5952, 0.6453, 0.4037], ["O", 0.6123, 0.3808, 0.3084], ["O", 0.9128, 0.4158, 0.778], ["O", 0.3621, 0.1588, 0.6115], ["O", 0.5848, 0.8658, 0.2248], ["O", 0.0744, 0.9212, 0.712], ["O", 0.6575, 0.0609, 0.4939], ["O", 0.8602, 0.9558, 0.8922], ["O", 0.3723, 0.8496, 0.5375], ["O", 0.8988, 0.3188, 0.4861], ["Ta", 0.5049, 0.5558, 0.5789], ["O", 0.4205, 0.8662, 0.7397], ["O", 0.9884, 0.0828, 0.6385], ["Ba", 0.9411, 0.1189, 0.4618], ["Ta", 0.2222, 0.6742, 0.5244], ["Ta", 0.1812, 0.2247, 0.3734], ["O", 0.6937, 0.9987, 0.7887], ["Ta", 0.4442, 0.6927, 0.2615], ["Ta", 0.7801, 0.7408, 0.4008], ["O", 0.9478, 0.9255, 0.7922], ["O", 0.1308, 0.9168, 0.5918], ["O", 0.2721, 0.9031, 0.2837], ["Ba", 0.9106, 0.5436, 0.8609], ["O", 0.3136, 0.7346, 0.2333], ["O", 0.1006, 0.696, 0.7357], ["O", 0.0142, 0.2281, 0.8199], ["O", 0.1754, 0.5867, 0.5827], ["O", 0.2404, 0.1092, 0.3507], ["Ba", 0.338, 0.2607, 0.5129], ["O", 0.5008, 0.359, 0.7081], ["Ba", 0.3498, 0.602, 0.3838], ["O", 0.1929, 0.2278, 0.4398], ["Ba", 0.3358, 0.7987, 0.8281], ["Ta", 0.7455, 0.247, 0.5236], ["O", 0.1276, 0.2486, 0.281], ["Ba", 0.0918, 0.9825, 0.276], ["Ba", 0.1127, 0.0781, 0.861], ["Ba", 0.3325, 0.0738, 0.711], ["O", 0.3115, 0.1287, 0.2191], ["Ba", 0.4614, 0.4666, 0.8829], ["O", 0.3012, 0.0179, 0.5128], ["O", 0.8086, 0.2339, 0.5835], ["O", 0.4234, 0.8842, 0.4408], ["O", 0.9897, 0.1105, 0.3691], ["O", 0.6309, 0.1359, 0.7014], ["Ba", 0.3917, 0.3548, 0.2698], ["O", 0.8919, 0.2763, 0.2987], ["O", 0.6039, 0.1211, 0.3021], ["Ba", 0.7752, 0.0033, 0.3104], ["O", 0.8072, 0.4227, 0.2497], ["O", 0.7417, 0.6257, 0.8926], ["O", 0.0807, 0.132, 0.5425], ["Ba", 0.7668, 0.6347, 0.2598], ["O", 0.3646, 0.1965, 0.8938], ["O", 0.6458, 0.5518, 0.6118], ["Ta", 0.4847, 0.1506, 0.8664], ["O", 0.8341, 0.8002, 0.3377], ["O", 0.3352, 0.4101, 0.5864], ["O", 0.4926, 0.0058, 0.8919], ["O", 0.5093, 0.7819, 0.3193], ["Ba", 0.9929, 0.1171, 0.7336], ["O", 0.8533, 0.6554, 0.7737], ["Ta", 0.1619, 0.7086, 0.2784], ["O", 0.5296, 0.111, 0.5554], ["O", 0.1142, 0.3884, 0.3651], ["O", 0.2937, 0.5293, 0.289], ["O", 0.6596, 0.2971, 0.8647], ["O", 0.5085, 0.7181, 0.5855], ["O", 0.446, 0.1132, 0.8015], ["O", 0.5495, 0.5503, 0.5149], ["Ta", 0.9776, 0.5146, 0.722], ["O", 0.0702, 0.449, 0.6865], ["Ba", 0.5722, 0.3929, 0.402], ["O", 0.2463, 0.2361, 0.7454], ["O", 0.3837, 0.9276, 0.6339], ["O", 0.9632, 0.3571, 0.8956], ["Ta", 0.331, 0.0012, 0.5843], ["O", 0.2075, 0.3628, 0.8978], ["Ba", 0.382, 0.9876, 0.3635], ["O", 0.53, 0.6017, 0.2386], ["Ba", 0.7119, 0.7679, 0.8233], ["O", 0.8476, 0.8687, 0.5664], ["O", 0.1661, 0.6797, 0.3445], ["O", 0.2882, 0.4494, 0.8026], ["Ba", 0.6297, 0.3171, 0.6307], ["O", 0.7726, 0.3486, 0.3723], ["O", 0.8469, 0.9062, 0.2361], ["O", 0.1437, 0.5694, 0.8455], ["Ba", 0.5641, 0.7788, 0.485], ["O", 0.5004, 0.7216, 0.8746], ["Ta", 0.1373, 0.4013, 0.8443], ["Ba", 0.3092, 0.6816, 0.6697], ["O", 0.7039, 0.3832, 0.5282], ["Ta", 0.4612, 0.0196, 0.4864], ["O", 0.491, 0.1599, 0.4455], ["O", 0.2822, 0.5931, 0.4813], ["O", 0.071, 0.5123, 0.2586], ["O", 0.0178, 0.7269, 0.2598], ["O", 0.8251, 0.6159, 0.424], ["Ta", 0.087, 0.3808, 0.2981], ["Ba", 0.6604, 0.344, 0.7681], ["O", 0.427, 0.5566, 0.7066], ["Ba", 0.6981, 0.6526, 0.6954], ["O", 0.6607, 0.8878, 0.6903], ["Ta", 0.729, 0.3056, 0.3082], ["O", 0.3549, 0.3842, 0.3608], ["O", 0.1392, 0.8622, 0.8208], ["Ba", 0.641, 0.972, 0.6051], ["O", 0.0704, 0.6662, 0.4979], ["Ba", 0.7778, 0.1244, 0.8694], ["Ba", 0.4571, 0.006, 0.224], ["Ta", 0.3955, 0.4142, 0.7478], ["O", 0.825, 0.4882, 0.6884], ["Ta", 0.0155, 0.9953, 0.5878], ["O", 0.5394, 0.4835, 0.7938], ["H", 0.8694, 0.9458, 0.2043], ["H", 0.9031, 0.4511, 0.2448], ["H", 0.6694, 0.8662, 0.2199], ["H", 0.2912, 0.1562, 0.1889], ["H", 0.8278, 0.9123, 0.923], ["H", 0.7759, 0.6941, 0.9173], ["H", 0.5142, 0.78, 0.9017], ["H", 0.0138, 0.3733, 0.925]]}, "definitions": "The barrier for holes is the channel's valence edge less the insulator's, and that for electrons is the insulator's conduction edge less the channel's. By our own rule, the glass's valence edge passes over one filled level for every 20 anions, which in oxides usually puts it 0.2 to 0.7 eV under the highest, and with nitrogen can put it further. Its conduction edge passes over up to as many empty levels that are spread over fewer than ten atoms.", "run_times": ["r²SCAN and HSE06 on the channel in our DFT code, 2 runs (3 to 12 atoms): 10 to 58 s each on 16 vCPUs (AMD EPYC).", "melt, quench and vibrations of the glass with PET-MAD, 6 runs (91 atoms): 1,327 to 1,896 s each on 4 vCPUs (AMD EPYC).", "r²SCAN relaxation of the glass in our DFT code, 6 runs (91 atoms): 195 to 1,430 s each on 16 vCPUs (AMD EPYC, Intel Xeon).", "levels of the glass in our DFT code, once with HSE06 and twice with dielectric-dependent PBE0, 6 runs (91 atoms): 225 to 419 s each on 16 vCPUs (AMD EPYC).", "melt and quench of the film with PET-MAD, 16 runs (129 atoms): 1,557 to 2,532 s each on 4 vCPUs (AMD EPYC).", "relaxation of the sheet on the film with PET-MAD and D3, 16 runs (165 atoms): 388 to 920 s each on 4 vCPUs (AMD EPYC).", "r²SCAN+rVV10 relaxation of the stack in our DFT code, 16 runs (165 atoms): 110 to 252 s each on 16 vCPUs (AMD EPYC, Intel Xeon)."]}